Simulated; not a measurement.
{"fragment": "HCO", "formula": "CHO", "covered_by": "I*, 7 in the cell, or 6.2 a nm²", "face": "Mo(110)", "about": "Part of a network of reactions for the thermal atomic layer deposition of Mo on itself. The slab was cut from the crystal at rev-vdW-DF2's lattice (a = 3.149 Å), and is 6.7 Å thick, with its lowest 50% of atoms held. In rev-vdW-DF2's tests of this slab with Cl, CO and an adatom, a finer k-mesh than the energies' moved an energy of adsorption by up to 0.03 eV (1.5%), a wider cell (where the site was the same) by 0.02 eV (0.8%), and more held layers by 0.02 eV (0.9%), where the percentages are of those energies' mean size. ", "method": "Plane-wave PAW DFT in our DFT code. rev-vdW-DF2 made the structures and vibrations, from starts that learned potentials proposed, and r²SCAN+rVV10, optB88-vdW and RPBE are single points on those structures. optB88-vdW is close kin to rev-vdW-DF2, so their agreement shows little. RPBE has no dispersion, so it binds large fragments too weakly, to the slab and to each other. A star marks what is adsorbed. Energies are electronic, with no zero-point energy unless they say so. PET-MAD ran with D3 dispersion. The slab is Mo64, with its lowest 32 atoms held, in a cell of 1.12 nm² by 22.5 Å, with a dipole correction. Its k-mesh is 2×2 shifted for structures and 3×3 for energies, which are extrapolated from a Gaussian smearing of 0.2 eV. Each energy had a search for lower electronic states. rev-vdW-DF2's also tested for a magnet, and the other methods have spin only where it found one. In a bond or a structure the slab's atoms are marked (s) and the layer's (l), and z is from the slab's highest atom under the layer alone. Atoms count as bonded within 1.22 times the sum of their covalent radii plus 0.1 Å, and hollows of different stacking aren't told apart. Wavenumbers are with the slab held still, so by the reduced mass the stretch of a bond to one of its atoms is too low, by up to about half where that atom is much the lighter. The layer is held still too, so the stretch of a heavy atom's bond to one of its light atoms can be several times too low. The layer's copies are spectators, and whatever the equation names is added to them. Every structure has that same count, which stay whole on the slab but are arranged anew, and its energy is taken against the layer alone, as its own search arranged it, which needn't be the lowest way. What is added can squeeze the spectators into the rest of a small cell, which can cost more than on a wide face at this coverage. Only a metal atom that is added, bare or in a complex, may bond to spectators, and not if one of its ligands is their like. Any other bond to one counts as another species, and so as another step. Whether such a layer would form, or last at a process's temperature, isn't tested here.", "the_layer_alone_in_rev-vdW-DF2": {"copies_by_their_bonds": {"I to 3 Mo": 6, "I to 4 Mo": 1}}, "known_errors": ["Against 9 binding energies of H, O and small molecules on Ru, Rh and Ir, derived from measurements, the mean absolute error was 0.33 eV (29% of the mean size) in rev-vdW-DF2, 0.49 (43%) in r²SCAN+rVV10, 0.33 (29%) in optB88-vdW and 0.29 (25%) in RPBE. In rev-vdW-DF2, all of them were too strong. RPBE's error is mostly that of NH₃ and two alkanes, which it binds too weakly or not at all. In rev-vdW-DF2, 7 differences between them of over 0.2 eV (0.61 on average) were 25% off, and 100% had the right sign. So rev-vdW-DF2 missed our pass mark (0.2 eV and 25%, with differences under 50% off and 85% right in sign). Trends between faces are barely tested. No measured case had a halogen, a precursor or a large ligand, or was on Mo or a compound.", "That check is of clean faces. Among spectators only two values were checked, water's binding among O on Ru and CO's barrier to burning among O on Rh (with 0.44 of a layer, against the measured 0.5), and the mean absolute error was 0.18 eV (20% of the mean size) in rev-vdW-DF2, 0.33 (37%) in r²SCAN+rVV10, 0.18 (21%) in optB88-vdW and 0.27 (30%) in RPBE. These are too few for a pass.", "A lower arrangement may exist. A fragment that is no step's reactant has seldom had such a start.", "Of 161 random states and tops on covered faces, a search twice as long from another seed found one lower by over 0.1 eV for 29 (18%), by 1.12 eV at most, and only a higher one for 25. It found one for 1 of the 2 that had none.", "In 14 random cases with no spin in the narrower cells, VASP's r²SCAN+rVV10 gave the saddles' heights over their two ends within 0.008 eV of this program's on average (1.0% of their mean size), and 0.04 eV at worst."], "search": "The learned potential PET-MAD relaxed 72 starts, and then 32 changes to the lowest. Some were set aside, as it bonded to a spectator (16 starts); it broke up (3 starts). Another learned potential relaxed the lowest again. DFT relaxed 4 of the proposed structures.", "reaction": "CH4(g) + H2O(g) → HCO* + 2.5 H2(g)", "its_energy_eV": {"covered": {"rev-vdW-DF2": 0.93, "r²SCAN+rVV10": 0.99, "optB88-vdW": 0.91, "RPBE": 1.98, "range": "1.07 eV, 89% of their mean size (0.08 eV without RPBE)", "signs": "agree"}, "clean": {"rev-vdW-DF2": 0.19, "r²SCAN+rVV10": 0.25, "optB88-vdW": 0.16, "RPBE": 0.96}}, "rise_from_the_clean_face_eV": {"rev-vdW-DF2": 0.74, "r²SCAN+rVV10": 0.74, "optB88-vdW": 0.75, "RPBE": 1.02, "range": "0.28 eV, 34% of their mean size (0.01 eV without RPBE)", "signs": "agree"}, "in_rev-vdW-DF2": {"bonded": "C to 3 Mo; O to 3 Mo", "bonded_on_the_clean_face": "C to 3 Mo; O to 2 Mo", "bonds_to_the_slab_Å": {"C1–Mo(s)": [2.12, 2.31, 2.31], "O3–Mo(s)": [2.14, 2.23, 2.23]}, "own_bonds_Å": {"C1–H2": 1.1, "C1–O3": 1.41}, "bader_charge_e": -1.2, "bader_charges_e": {"C1": -0.15, "H2": 0.05, "O3": -1.11}, "work_function_eV": {"the_layer_alone": 4.12, "with_it": 4.13}, "wavenumbers_cm-1": "225 281 297 340 510 743 893 1187 2932", "to_the_nearest_spectators_Å": ["O3–I(l) 3.22", "O3–I(l) 3.28", "O3–I(l) 3.28"], "structure_Å": "C1 0.00 0.00 1.36; H2 0.23 -0.16 2.43; O3 -1.15 0.81 1.25; Mo(s) -1.56 -0.95 -0.05; Mo(s) 1.20 -0.85 -0.17; Mo(s) 0.38 1.79 -0.05; Mo(s) -2.46 1.74 -0.17; I(l) -3.64 2.57 2.28; I(l) 0.38 3.53 2.26; I(l) -3.21 -1.53 2.26"}, "run_times": ["a search for a fragment's layers with the learned potential PET-MAD (74 atoms): 528 s on 16 vCPUs (AMD EPYC).", "anneals by molecular dynamics, and relaxations with a learned potential, and not DFT (71 atoms): 73 s on one shared H100.", "relaxations with a learned potential, and not DFT, 2 runs (71 to 74 atoms): 1 s each on one shared H100.", "rev-vdW-DF2 relaxation of a slab in our DFT code, 8 runs (71 to 74 atoms): 49 to 289 s each on 16 vCPUs (AMD EPYC, Intel Xeon).", "rev-vdW-DF2 single point on a slab in our DFT code, with a search for lower electronic states, 4 runs (71 to 74 atoms): 50 to 1,046 s each on 16 vCPUs (AMD EPYC, Intel Xeon).", "a search for a fragment's poses with the learned potential PET-MAD (67 atoms): 72 s on 16 vCPUs (AMD EPYC).", "a search for a fragment's poses among spectators with the learned potential PET-MAD (74 atoms): 224 s on 16 vCPUs (AMD EPYC).", "r²SCAN+rVV10 single point on a slab in our DFT code, with a search for lower electronic states, 2 runs (71 to 74 atoms): 153 to 165 s each on 16 vCPUs (AMD EPYC).", "optB88-vdW single point on a slab in our DFT code, with a search for lower electronic states, 2 runs (71 to 74 atoms): 46 to 75 s each on 16 vCPUs (AMD EPYC, Intel Xeon).", "RPBE single point on a slab in our DFT code, with a search for lower electronic states, 2 runs (71 to 74 atoms): 42 to 65 s each on 16 vCPUs (AMD EPYC, Intel Xeon).", "rev-vdW-DF2 force constants of an adsorbate by finite differences in our DFT code (74 atoms): 421 s on 16 vCPUs (Intel Xeon)."]}